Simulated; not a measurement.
{"formula": "Ca2Ni4RhSb3", "space_group": "P-4m2", "property": "magnetic ground state among collinear orders", "method": {"name": "r²SCAN", "program": "dft", "known_error": "On metals of V to Ni other than oxides and halides in our tests, it told rightly whether a magnet has a net moment or is an antiferromagnet in 82 of 96, made strong magnets' net moments 14% too large on average, and gave moments to 13 of 22 that have no magnetic order. Its competing phases and elements may have used any of our builds. Put on one zero, their energies agreed within 0.13 meV per atom in nine of ten, but about one magnetic run in fifty ended in another state."}, "notes": ["The moments are spins alone, and a site's is that within a sphere whose radius is about 0.4 of its atom's shortest bond.", "A label such as Ni3 counts that element's sites, in the structure's order.", "The values with spin–orbit coupling rest on a further run, with no atom moved and the spins started along c. All the others leave it out.", "Plain r²SCAN's moments in the antiferromagnetic metals that we tested were about right where the measured ones are large, but 1 to 2 μB too high where those are about 2 μB or less. Plain r²SCAN also gives moments, small or large, to many metals that have no magnetic order.", "The magnetic orders were compared without spin–orbit coupling, which is strong on Rh, and can change which is lowest."], "caution": "Some of these results are doubtful; see the notes after them.", "structure": {"cell": {"a": 4.211, "c": 10.403}, "sites": [["Ca", "2g", 0, 0.5, 0.2531], ["Ni", "1a", 0, 0, 0], ["Ni", "1b", 0.5, 0.5, 0], ["Ni", "2g", 0, 0.5, 0.6296], ["Rh", "1c", 0.5, 0.5, 0.5], ["Sb", "1d", 0, 0, 0.5], ["Sb", "2g", 0, 0.5, 0.8678]], "relaxed_in": "r²SCAN", "starting_structure": "a calculated one from the Alexandria database"}, "values": {"magnetic_order": "antiferromagnetic", "kind_of_order_is_decided_in_this_method": false, "net_moment_μB_per_formula_unit": 0.0, "site_moments_μB": {"Ni3": [0.3, -0.3], "Rh": [0.46, -0.46]}, "with_spin_orbit": {"sizes_of_spin_moments_μB": {"Ni": {"from": 0.0, "to": 0.21}, "Rh": 0.32}}, "without_it_on_the_same_k_points": {"sizes_of_spin_moments_μB": {"Ni": {"from": 0.0, "to": 0.21}, "Rh": 0.32}}, "list_of_orders": [{"order": "parallel spins", "energy_meV_per_magnetic_atom": 0}, {"order": "the ground state's order (spins opposed in all of the Ni3–Ni3 pairs at 8.26 Å)", "energy_meV_per_magnetic_atom": 0.9}, {"order": "no moments", "energy_meV_per_magnetic_atom": 5.2}]}, "ground_state": {"method": "r²SCAN", "program": "dft", "energy_above_hull_meV_per_atom": 77}, "notes_on_the_results": {"notes": ["By their coarse meshes of k-points, the list's energies can be several meV off.", "The magnetic order is undecided, since the lowest states are too close to rank with confidence. One of them has a net moment of 1.1 μB per formula unit, and the values are for another. Spins are parallel out to 7.71 Å, and opposed in all of the Ni3–Ni3 pairs at 8.26 Å and in none at 8.42 Å. The spins form (001) layers 1.4 to 7.7 Å apart, three up and three down. DFT often gives a metal weak moments that the real one lacks, so this one's may not be real.", "This is the lowest state found from nine collinear starts. The list's distances and energies, per magnetic atom, are from rougher runs with fewer k-points, on the structure relaxed from parallel spins. With the full k-points, and relaxed only where that promised a gain, this state lies 1.5 meV per magnetic atom below parallel spins. Relaxing this order promised next to no gain, so its structure is the one to which the parallel start relaxed. The atoms that count as magnetic here are half of the Ni and all of the Rh."]}}